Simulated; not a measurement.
{"material": "amorphous Ge₄₀As₁₃S₂₄Se₂₃", "family": "selector and phase-change alloys", "design": {"base": "Ge", "second": "S", "second_percent": 24, "third": "As", "third_percent": 13, "fourth": "Se", "fourth_percent": 23}, "nominal_atomic_percent": {"As": 13.0, "Ge": 40.0, "S": 24.0, "Se": 23.0}, "method": "One cell of this glass, which learned potentials quenched from the melt and DFT then relaxed. One cell's values scatter about the glass's. The melts were cooled under a load, which was chosen to bring six trial glasses near their measured densities. So fast a quench leaves more disorder than a real glass has, and the composition may really crystallise or unmix. VASP then calculated the cells in r²SCAN+rVV10 at one k-point, without spin. A cell counts as relaxed if no force is over 0.15 eV/Å. A learned potential proposes how the ions follow a strain or a field, and directions in which it slides are pinned. That can leave one cell's modulus a fifth too high. The moduli are Voigt's averages, an upper bound. Neighbours are counted within 0.4 Å of the sum of their covalent radii but not across four-membered rings, and their means are over the atoms. The mean bond length averages each kind of bond's median. The formation energy is from the elements' crystals and molecules, whose runs had their own cutoff and k-meshes, with no correction. The electrons' responses are plain r²SCAN's. The spectrum is of independent electrons on a finer mesh, with the empty bands raised by HSE06's shift. Tauc's line is fitted where α is 100,000 to 400,000 per cm. The index is at 1550 nm, from that spectrum alone. The index leaves out the defects' absorption, below the Tauc gap or under 0.25 eV in r²SCAN. A nearly gapless cell's index can be a fifth from the others'.", "check_against_measurements": {"summary": "Against measurements on chalcogenide films and glasses, this method's mean error, and its root-mean-square error in a change, were: density 3% low and 4% (32 cases, and 1 with no value); Young's modulus 14% low and 20% (32 cases); index 7% high and 11% (18 cases); dielectric constant κ 4% high and 24% (8 cases, and 2 with no value); Tauc gap 22% low and 29% (27 cases). Over amorphous materials of all sorts, they were 1% high and 2% for 50 bond lengths, and 1% high and 13% for 53 coordination numbers. Between like materials the Tauc gap did no better than predicting no change. There were too few cases to judge dielectric constant κ. No formation energy or thermal conductivity was compared.", "properties": {"density": {"bar": "met", "least_change_taken_as_resolved": "10%"}, "Young's modulus": {"bar": "missed, with an error in a change of 20%, against a bar of 13% and 44% for predicting no change", "least_change_taken_as_resolved": "22%"}, "refractive index": {"bar": "missed, with an error in a change of 11%, against a bar of 3.5% and 22% for predicting no change", "least_change_taken_as_resolved": "13%"}, "mean bond length": {"bar": "missed, with an error in a change of 2.7% among films, against a bar of 2% and 22% for predicting no change", "least_change_taken_as_resolved": "4%"}, "mean coordination number": {"bar": "missed, with an error in a change of 13% (15% among films), against a bar of 10% and 69% for predicting no change", "least_change_taken_as_resolved": "17%"}}, "failed": {"Tauc gap, between like materials": "an error in a change of 29%, against a bar of 9% and 24% for predicting no change"}}, "atoms_in_the_cell": {"As": 14, "Ge": 40, "S": 24, "Se": 23}, "density_g_per_cm3": 4.191, "youngs_modulus_gpa": 29.246, "mean_coordination": 2.891, "mean_bond_length_angstrom": 2.382, "formation_energy_ev_per_atom": -0.127, "static_dielectric_constant": 13.187, "refractive_index": 3.026, "tauc_gap_ev": 1.128, "bulk_modulus_gpa": 21.057, "shear_modulus_gpa": 11.527, "electronic_dielectric_constant": 8.591, "hse06_gap_between_levels_at_gamma_ev": 1.171, "failures": [], "structure_from_the_learned_potential": {"cubic_cell_side_angstrom": 13.755, "positions_angstrom": {"As": [[5.851, 10.188, 3.445], [3.96, 9.03, 4.613], [3.665, 13.618, 4.425], [6.421, 13.738, 2.054], [5.215, 1.644, 3.439], [6.535, 5.513, 4.971], [9.675, 8.087, 5.205], [7.994, 13.303, 3.958], [10.373, 1.234, 2.253], [11.53, 2.913, 0.844], [7.237, 7.856, 5.396], [9.599, 13.75, 10.975], [7.209, 1.724, 4.912], [2.207, 5.258, 4.783]], "Ge": [[3.499, 8.595, 0.999], [4.32, 6.533, 4.362], [10.704, 4.277, 5.914], [1.842, 9.781, 7.586], [10.997, 8.074, 12.247], [7.785, 1.602, 10.566], [13.196, 12.283, 6.041], [0.488, 12.414, 12.797], [5.756, 5.348, 8.514], [1.074, 0.996, 12.194], [13.633, 13.332, 9.33], [11.702, 1.353, 4.307], [6.439, 9.486, 10.407], [4.612, 12.147, 2.618], [2.597, 4.471, 7.064], [6.622, 11.72, 5.256], [12.896, 5.533, 6.611], [1.018, 4.79, 10.699], [2.459, 8.492, 11.446], [9.82, 10.685, 5.32], [9.679, 5.989, 0.887], [3.181, 11.162, 0.794], [5.566, 12.439, 12.051], [8.749, 2.812, 3.245], [13.082, 9.468, 8.19], [7.322, 7.942, 13.052], [6.776, 7.51, 7.798], [9.958, 7.151, 7.402], [12.452, 1.398, 12.859], [0.926, 10.545, 11.083], [11.63, 10.305, 1.32], [6.674, 5.592, 2.512], [8.697, 11.48, 13.584], [0.651, 5.825, 13.74], [5.73, 1.167, 11.881], [5.495, 2.903, 8.215], [11.89, 7.599, 3.335], [2.626, 2.367, 13.525], [6.229, 4.783, 10.876], [13.619, 3.231, 2.131]], "S": [[9.117, 6.555, 12.388], [3.556, 5.812, 8.585], [11.572, 10.988, 7.097], [3.423, 12.028, 12.42], [5.242, 8.929, 8.499], [11.256, 7.873, 0.924], [7.872, 7.348, 1.793], [8.794, 13.719, 13.102], [1.088, 11.91, 1.139], [12.099, 7.133, 8.17], [9.353, 4.995, 7.543], [13.714, 0.339, 7.15], [13.358, 2.876, 4.32], [12.292, 12.977, 4.128], [2.398, 8.929, 3.025], [9.837, 4.73, 3.9], [12.288, 9.777, 3.522], [4.88, 2.072, 0.01], [9.418, 10.99, 1.851], [0.287, 5.455, 2.134], [1.729, 11.615, 9.195], [7.961, 10.89, 6.812], [12.082, 12.955, 13.252], [6.448, 11.147, 13.668]], "Se": [[4.362, 5.76, 2.086], [1.308, 11.002, 5.521], [9.544, 10.185, 11.846], [4.763, 12.703, 6.345], [1.175, 8.184, 13.701], [3.677, 2.35, 6.824], [10.598, 1.949, 6.339], [7.198, 1.302, 8.26], [4.533, 2.891, 10.52], [8.396, 3.819, 11.12], [6.299, 11.849, 9.907], [0.353, 3.934, 7.842], [5.545, 6.239, 12.561], [12.74, 5.034, 12.322], [0.612, 6.969, 5.407], [0.943, 7.204, 10.101], [7.566, 3.704, 1.36], [8.669, 8.032, 9.187], [1.517, 1.369, 9.954], [2.642, 4.755, 12.934], [1.957, 2.083, 2.013], [11.161, 1.865, 10.911], [12.39, 10.171, 10.327]]}}, "structure_relaxed_by_dft": {"cubic_cell_side_angstrom": 13.735, "positions_angstrom": {"As": [[5.839, 10.12, 3.394], [3.932, 9.04, 4.612], [3.688, 13.598, 4.381], [6.469, 13.683, 1.99], [5.248, 1.614, 3.4], [6.537, 5.496, 5.043], [9.705, 7.925, 5.312], [8.025, 13.241, 3.923], [10.383, 1.202, 2.237], [11.49, 2.935, 0.854], [7.255, 7.845, 5.374], [9.605, 0.048, 10.929], [7.204, 1.635, 4.926], [2.16, 5.275, 4.798]], "Ge": [[3.517, 8.571, 0.935], [4.309, 6.547, 4.411], [10.657, 4.213, 6.019], [1.858, 9.693, 7.583], [11.099, 7.986, 12.225], [7.777, 1.67, 10.576], [13.171, 12.172, 6.02], [0.478, 12.433, 12.784], [5.786, 5.332, 8.449], [1.107, 1.037, 12.135], [13.628, 13.262, 9.298], [11.715, 1.298, 4.29], [6.235, 9.57, 10.317], [4.627, 12.107, 2.566], [2.559, 4.447, 7.059], [6.638, 11.651, 5.208], [12.813, 5.512, 6.677], [1.08, 4.85, 10.66], [2.481, 8.533, 11.506], [9.816, 10.549, 5.292], [9.738, 5.941, 0.959], [3.166, 11.127, 0.761], [5.499, 12.504, 11.957], [8.762, 2.754, 3.305], [13.062, 9.391, 8.185], [7.51, 7.993, 13.12], [6.695, 7.553, 7.764], [9.891, 7.076, 7.539], [12.455, 1.449, 12.815], [0.946, 10.554, 11.086], [11.574, 10.347, 1.33], [6.686, 5.564, 2.573], [8.64, 11.468, 13.528], [0.649, 5.882, 13.702], [5.7, 1.251, 11.861], [5.462, 2.897, 8.194], [11.928, 7.557, 3.251], [2.629, 2.468, 13.456], [6.242, 4.85, 10.848], [13.577, 3.251, 2.128]], "S": [[9.204, 6.506, 12.416], [3.564, 5.796, 8.542], [11.523, 10.903, 7.09], [3.371, 12.125, 12.415], [5.123, 8.992, 8.367], [11.23, 7.908, 0.912], [7.915, 7.315, 1.871], [8.756, 13.725, 13.05], [1.052, 11.879, 1.146], [12.039, 7.075, 8.297], [9.339, 4.898, 7.707], [0.007, 0.259, 7.1], [13.368, 2.829, 4.324], [12.267, 12.883, 4.1], [2.402, 8.857, 2.996], [9.811, 4.677, 4.002], [12.277, 9.742, 3.507], [4.848, 2.127, 0.042], [9.298, 10.982, 1.838], [0.262, 5.488, 2.118], [1.761, 11.541, 9.156], [7.972, 10.824, 6.787], [12.048, 12.992, 13.187], [6.394, 11.116, 13.499]], "Se": [[4.364, 5.725, 2.144], [1.293, 10.87, 5.501], [9.532, 10.145, 11.842], [4.767, 12.64, 6.294], [1.105, 8.243, 13.714], [3.675, 2.347, 6.747], [10.576, 1.859, 6.328], [7.223, 1.357, 8.262], [4.474, 2.905, 10.487], [8.397, 3.866, 11.176], [6.058, 11.915, 9.764], [0.332, 3.904, 7.907], [5.595, 6.439, 12.427], [12.72, 5.103, 12.265], [0.548, 6.97, 5.456], [1.039, 7.249, 10.044], [7.587, 3.681, 1.42], [8.527, 8.02, 9.257], [1.581, 1.283, 9.865], [2.698, 4.88, 12.921], [1.939, 2.13, 1.959], [11.164, 1.93, 10.858], [12.385, 10.163, 10.325]]}}, "run_times": ["melt and quench on a learned NEP in LAMMPS, and an anneal on PET-MAD-S 1.6, 6 runs (95 to 101 atoms): 1,021 to 1,389 s each on 4 vCPUs (AMD EPYC).", "r²SCAN+rVV10 relaxation in VASP, 6 runs (95 to 101 atoms): 369 to 1,253 s each on 16 vCPUs (AMD EPYC, Intel Xeon).", "r²SCAN response to a field in VASP, 4 runs (95 to 101 atoms): 1,661 to 2,906 s each on 16 vCPUs (AMD EPYC).", "r²SCAN+rVV10 force constants in VASP, 4 runs (95 to 101 atoms): 518 to 826 s each on 16 vCPUs (AMD EPYC).", "r²SCAN+rVV10 elastic constants in VASP, 6 runs (95 to 101 atoms): 789 to 1,938 s each on 16 vCPUs (AMD EPYC).", "HSE06 levels in VASP, 4 runs (95 to 101 atoms): 177 to 465 s each on 16 vCPUs (AMD EPYC).", "r²SCAN optical spectrum in VASP, 4 runs (95 to 101 atoms): 468 to 664 s each on 16 vCPUs (AMD EPYC)."]}